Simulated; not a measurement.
{"formula": "CsGdCoO3", "space_group": "Cmcm", "property": "effective masses", "method": {"name": "r²SCAN+U without spin–orbit coupling or phonons, as the bare bands' conductivity masses, averaged over each edge's carriers at 300 K", "program": "The DFT code and BoltzTraP2 26.3.1", "known_error": "We have no test on magnets, whose masses depend strongly on the functional and the U."}, "notes": ["A carrier's mass is the harmonic mean over directions.", "The distance to the next band is the least at one k-point, among the states within 0.1 eV of the edge.", "A density-of-states mass is that of one band with both spins which would hold as many carriers.", "Spin–orbit coupling on its heavy atoms can change the masses markedly.", "The moments are held in their order, which a real crystal may have lost at 300 K. Another order, even of nearly the same energy, can halve or double a heavy mass.", "Values are capped at 50 mₑ. A heavier mass is only rough, and the interpolation's noise can make it far too light.", "These masses can depend strongly on the U, and with the same U two codes differed by a quarter in one of our tests. Real carriers in such a crystal may hop as small polarons, which are left out.", "Coordinates of k are in the reciprocal axes of the conventional cell.", "The remaining notes are on the crystal's structure and ground state.", "In our tests on oxides, the gap in r²SCAN with a U missed measured ones by 0.5 eV on average, and was about as often too wide as too narrow.", "r²SCAN+U can choose the wrong magnetic order, or give one to a crystal that really has none."], "caution": "The crystal's structure or ground state is in some doubt; see the notes after the results.", "structure": {"cell": {"a": 3.608, "b": 13.264, "c": 9.322}, "sites": [["Cs", "4c", 0, 0.2725, 0.25], ["Gd", "4a", 0, 0, 0], ["Co", "4c", 0, 0.5471, 0.25], ["O", "4c", 0, 0.9704, 0.25], ["O", "8f", 0, 0.3974, 0.5595]], "relaxed_in": "r²SCAN+U (U = 2.3 eV on Co)", "starting_structure": "a calculated one from the Open Quantum Materials Database"}, "values": {"electron_mass_mₑ": 1.2, "electron_masses_by_direction_mₑ": {"along c": 0.66, "along a": 0.96, "along b": "over 50"}, "electron_density_of_states_mass_mₑ": 1.8, "effective_density_of_conduction_states_at_300_K_per_cm3": 6.3e+19, "conduction_bottom_at": "zone-boundary point k = (0.5, 0.5, 0)", "distance_to_the_next_conduction_band_of_its_spin_eV": 0.84, "distance_to_the_conduction_bottom_of_the_other_spin_eV": 1.26, "hole_mass_mₑ": 2.1, "hole_masses_by_direction_mₑ": {"along a": 1.4, "along c": 1.4, "along b": "over 50"}, "hole_density_of_states_mass_mₑ": 2.6, "effective_density_of_valence_states_at_300_K_per_cm3": 1.1e+20, "valence_top_at": "zone-boundary point k = (0.5, 0.5, 0)", "distance_to_the_next_valence_band_of_its_spin_eV": 0.29, "distance_to_the_valence_top_of_the_other_spin_eV": 0.54}, "ground_state": {"method": "r²SCAN+U", "program": "dft", "energy_above_hull_meV_per_atom": 32, "magnetic_order": "ferrimagnetic", "kind_of_order_is_decided_in_this_method": false}, "notes_on_the_results": {"notes": ["Electrons, whose edge lies at the zone-boundary point k = (0.5, 0.5, 0): 0.66 mₑ along c, 0.96 along a and 410 along b, with a harmonic mean of 1.18. Their density-of-states mass, that of one band with both spins which would hold as many carriers as all their valleys do, is 1.84 mₑ. At the edge's own wavevector, the next band of its spin lies 1.01 eV higher. Among the states within 0.1 eV of the edge, that vertical distance falls to about 0.84 eV. The other spin's edge lies about 1.26 eV higher.", "Holes, whose edge lies at the zone-boundary point k = (0.5, 0.5, 0): 1.36 mₑ along a, 1.40 along c and 2000 along b, with a harmonic mean of 2.07. Their density-of-states mass, that of one band with both spins which would hold as many carriers as all their valleys do, is 2.63 mₑ. At the edge's own wavevector, the next band of its spin lies 0.60 eV lower. Among the states within 0.1 eV of the edge, that vertical distance falls to about 0.29 eV. The other spin's edge lies about 0.54 eV lower.", "The remaining notes are on the crystal's structure and ground state.", "The magnetic order is undecided, since the lowest states are too close to rank with confidence."]}, "run_times": {"this_property": ["r²SCAN+U single point with band energies, 5 runs (12 atoms, 160 k-points, spin-polarised): from 26 s (bands at 66 k-points) to 39 s (bands at 320 k-points) on 16 vCPUs (Intel Xeon), summing to 2.7 min.", "r²SCAN+U single point with band energies (12 atoms, 160 k-points, bands at 2 k-points, spin-polarised): 63 s on 4 vCPUs (Intel Xeon).", "BoltzTraP2, band interpolation and Boltzmann transport (12 atoms, 3 bands, 561 irreducible k-points): 4 s on 4 vCPUs (AMD EPYC).", "Together these used 48 vCPU-minutes."]}}